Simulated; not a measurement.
{"material": "A free film of polar orthorhombic (Pca2₁) Hf0.5Zr0.5O2 with (111) faces, 2 layers of cations thick, with its lattice free, bare", "series": ["A free film of polar orthorhombic (Pca2₁) Hf0.5Zr0.5O2 with (111) faces, 2 layers of cations thick, bare. What changes is the strain.", "A free film of polar orthorhombic (Pca2₁) Hf0.5Zr0.5O2 with (111) faces, with its lattice free, bare. What changes is the thickness.", "A free film of a compound in the phase polar orthorhombic (Pca2₁) with (111) faces, 2 layers of cations thick, with its lattice free, bare. What changes is the compound.", "A free film of Hf0.5Zr0.5O2 with faces that come from the fluorite cube's {111}, 2 layers of cations thick, with its lattice free, bare. What changes is the phase and its face."], "method": "Plane-wave PAW DFT in VASP 6.6.1, with static nuclei and a 600 eV cutoff, on a neutral periodic film of Zr4Hf4O16 with 14 Å of vacuum and a dipole correction. It was cut from the crystal's r²SCAN+rVV10 structure (indexed on a cell of 5.248, 5.039 and 5.061 Å at 90.0°, 90.2° and 90.0°), with a face of 7.142 × 7.275 Å at 60.9°. Hf and Zr fill alternate planes, which cross the film. Energies are on a 1×2 k-mesh that is shifted off Γ. Levels are on a 2×2 one with Γ, which can miss a band's edge, and so are HSE06's energies, as differences from r²SCAN+rVV10's. One-shot HSE06 is HSE06's energy and levels on r²SCAN+rVV10's orbitals, without self-consistency. There is no vibrational energy, substrate or electrode. It began as the film that was found at that lattice with the help of the learned potential PET-MAD, whose search is in its own record, and r²SCAN+rVV10 then relaxed its atoms and its face's cell, with steps from PET-MAD. Areas are those before that, and its bonds are compared with the crystal's with that strain undone. Every atom was free, with no symmetry. The other functionals' values are single points on that structure and on its crystal's. By our own marks, a film keeps its phase if at most a twentieth of its middle layers' bonds break, as few are new, and as vectors they lie within 0.35 Å of the crystal's on average. A bond that moves by over 1.2 Å counts as broken.", "known_errors": ["r²SCAN+rVV10's bare surface energies, as means over Wulff shapes, against 17 measured on oxides, nearly all by calorimetry on powders: 28% off on average (our mark is 25%), and 7 are too large in size; the changes between them are 79% off (mark 50%), and 37 of 49 go the right way. This missed our marks. The measurements disagree too: monoclinic ZrO2 has 3.45 J/m² by its heat of solution (Radha et al., 2009), and 1.93 by that of adsorbing water (Drazin and Castro, 2015).", "r²SCAN+rVV10's shifts of the outer atoms, against 18 from diffraction on TiO2, Al2O3, MgO and ZnO: 64% off on average (our mark is 40%), and 12 are too large in size; 16 of 18 have the right sign. This missed our marks.", "The crystals' ionisation energies in HSE06, one-shot or self-consistent, against 9 from photoemission on oxides and GaN: 7% off on average (our mark is 10%), and 3 are too large in size; the changes between them are 71% off (mark 50%), and 24 of 27 go the right way. This missed our marks.", "A search with twice the effort, from another seed, found a lower form, by over 0.02 J/m², in 0 of 40 bare films that keep their phase. The largest gain was 0.00 J/m², or 0% of their mean surface energy.", "The records give the forms so found, but a film with no such start may have missed as much.", "In PBEsol, Quantum ESPRESSO's energies for each area differ from VASP's by 1.1% on average, in 82 of our bare films.", "On average over the 306 of our bare Hf0.5Zr0.5O2 films that had both, one-shot HSE06 differs from self-consistent HSE06 by 0.2% in the energy for each area, +0.05 eV (+0.6%) in the ionisation energy and +0.13 eV (+2.4%) in the gap."], "doubts": ["Some of these results are doubtful; see the notes after them."], "thickness_at_the_crystal's_density_nm": 0.59, "r²SCAN+rVV10_phase": "Of the 31 bonds that its middle has as cut, it has broken 0, and it has made 3 new. As vectors they lie 0.55 Å from the crystal's. The coordination there is 6.6. So it has left its phase, as it was cut.", "energies": {"about": "The film's energy over that of its crystal, for the area of its two faces, so it's their mean.", "excess_energy_J_per_m2": {"r²SCAN+rVV10": 1.137, "r²SCAN": 0.954, "PBEsol": 0.866, "LDA": 1.005, "one-shot HSE06": 0.835, "HSE06": 0.833, "spread_as_percent_of_the_main_value": 27}, "the_compound's_usual_phase": "monoclinic (P2₁/c)", "the_film's_energy_over_that_phase's_crystal_meV_per_cation": {"r²SCAN+rVV10": 844.0, "r²SCAN": 730.0, "PBEsol": 668.7, "LDA": 755.4, "one-shot HSE06": 657.4, "HSE06": 656.5}, "its_own_crystal's_part_of_that_meV_per_cation": {"r²SCAN+rVV10": 38.7, "r²SCAN": 54.6, "PBEsol": 55.2, "LDA": 43.3, "one-shot HSE06": 66.1, "HSE06": 66.5}}, "r²SCAN+rVV10_stress": {"principal_strains_percent": [-5.74, -8.26], "energy_gained_by_freeing_the_lattice_meV_per_cation": 278.1}, "r²SCAN+rVV10_polarisation": {"the_crystal's_bound_charge_by_formal_charges": "0.87 e on each face of the cell (31 μC/cm²), positive on the bottom"}, "levels_eV": {"the_top's_vacuum_over_the_bottom's": {"r²SCAN+rVV10": 0.39, "r²SCAN": 0.39, "PBEsol": 0.38, "LDA": 0.38, "HSE06": 0.41}, "about_the_edges": "Against the vacuum beside each face. The film's own edges are its last filled and first empty levels, wherever in the film they lie.", "the_film's_own_edges": {"r²SCAN+rVV10": {"top": {"ionisation_energy": 7.82, "electron_affinity": 3.09}, "bottom": {"ionisation_energy": 7.42, "electron_affinity": 2.7}, "gap": 4.73}, "one-shot HSE06": {"top": {"ionisation_energy": 8.58, "electron_affinity": 2.62}, "bottom": {"ionisation_energy": 8.18, "electron_affinity": 2.22}, "gap": 5.96}, "HSE06": {"top": {"ionisation_energy": 8.55, "electron_affinity": 2.7}, "bottom": {"ionisation_energy": 8.14, "electron_affinity": 2.29}, "gap": 5.85}}}, "r²SCAN+rVV10_structure": {"about": "Coordinations are Hoppe's effective ones, with their weighted bond lengths. An anion's charge is Bader's, with its hydrogens'. A face's anions are those down to 1.2 Å under its outer layer of cations.", "space_group_within_0.05_A": "Cm", "its_cut_leaves_two_like_faces": false, "the_crystal": {"coordination": 6.8, "bond_A": 2.139, "bader_charge_e": 2.67, "anions": ["4 O on 3 cations at 2.11 Å, -1.33 e", "4 O on 4 cations at 2.18 Å, -1.35 e"]}, "layers_of_cations_from_the_top": {"coordination": [6.6, 6.7], "bond_A": [2.131, 2.144], "bader_charge_e": [2.66, 2.66]}, "spacings_between_them_A": [3.189], "their_changes_from_the_crystal's_percent": [8.1], "each_face's_anions_and_any_foreign_ones_inside": {"top": ["5 O on 3 cations at 2.12 Å, -1.32 e", "3 O on 4 cations at 2.15 Å, -1.34 e"], "bottom": ["4 O on 3 cations at 2.14 Å, -1.33 e", "4 O on 4 cations at 2.19 Å, -1.34 e"]}, "cell_A": [[6.73, 0.02, 0.0], [3.354, 5.842, 0.0], [0.0, 0.0, 19.1]], "fractional_positions": {"O": "0.7718 0.4103 0.6331; 0.2741 0.3962 0.6295; 0.7533 0.9208 0.6292; 0.2733 0.9236 0.6287; 0.1005 0.7454 0.5527; 0.6128 0.7273 0.5360; 0.6111 0.2546 0.5357; 0.0825 0.2570 0.5354; 0.4368 0.0781 0.4663; 0.4074 0.5941 0.4594; 0.9497 0.0503 0.4594; 0.9488 0.5946 0.4583; 0.7660 0.4134 0.3776; 0.7519 0.9223 0.3673; 0.2803 0.3967 0.3670; 0.2793 0.9183 0.3669", "Hf": "0.9351 0.5784 0.5838; 0.9355 0.0794 0.5821; 0.6025 0.7457 0.4225; 0.6022 0.2462 0.4224", "Zr": "0.4333 0.5802 0.5831; 0.4358 0.0791 0.5824; 0.1015 0.2466 0.4214; 0.1023 0.7461 0.3972"}}, "notes_on_the_results": {"doubts": ["This film has left the phase that it was cut from, so its values are those of what it became, and its energy for each area isn't that phase's surface energy. "]}, "run_times": ["a crystal's r²SCAN+rVV10 relaxation in VASP, with steps from PET-MAD, 5 runs (12 to 24 atoms): 246 to 776 s each on 16 vCPUs (AMD EPYC, Intel Xeon).", "a search of the faces with the learned potential PET-MAD, 2 runs (24 atoms): 130 to 182 s each on 16 vCPUs (AMD EPYC, Intel Xeon).", "a film's r²SCAN+rVV10 relaxation in VASP, with steps from PET-MAD, 3 runs (24 atoms): 508 to 2,136 s each on 8 vCPUs (AMD EPYC).", "relaxations with the learned potential PET-MAD (24 atoms): 29 s on 8 vCPUs (Intel Xeon).", "a film's single points in VASP, in r²SCAN+rVV10, r²SCAN, PBEsol and the LDA, with Bader's charges by critic2 (24 atoms): 448 s on 8 vCPUs (AMD EPYC).", "a film's one-shot HSE06 single point in VASP, after one in r²SCAN+rVV10 (24 atoms): 320 s on 16 vCPUs (AMD EPYC).", "a film's HSE06 single point in VASP, after one in r²SCAN+rVV10 (24 atoms): 1,229 s on 16 vCPUs (Intel Xeon).", "a crystal's single points in VASP, in r²SCAN+rVV10, r²SCAN, PBEsol and the LDA, with Bader's charges by critic2 (12 atoms): 248 s on 8 vCPUs (AMD EPYC).", "a crystal's one-shot HSE06 single point in VASP, after one in r²SCAN+rVV10, 3 runs (12 atoms): 174 to 248 s each on 8 vCPUs (AMD EPYC).", "a crystal's HSE06 single point in VASP, after one in r²SCAN+rVV10, 3 runs (12 atoms): 929 to 1,592 s each on 32 vCPUs (AMD EPYC).", "a crystal's single points in VASP, in r²SCAN+rVV10, r²SCAN, PBEsol and the LDA, with Bader's charges by critic2, 2 runs (12 atoms): 169 to 322 s each on 16 vCPUs (AMD EPYC)."]}